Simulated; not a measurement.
{"formula": "RbCd(SCN)3", "space_group": "P2_1/c", "property": "electric field gradients and quadrupole couplings", "method": {"name": "r²SCAN", "program": "dft", "known_error": "In our tests on 74 crystals, 83 quadrupole couplings of various elements lay typically 10% from the measured ones, and within 25% four times in five, though small ones can be far off."}, "notes": ["The gradients are for atoms at rest. Vzz is the tensor's principal value of largest size. A coupling is the size of eQVzz/h, for the isotope's tabulated quadrupole moment Q (Stone, IAEA, INDC(NDS)-0833, 2021). A site's number counts its element's sites in the structure's order.", "The remaining notes are on the crystal's structure and ground state.", "The gap in r²SCAN is typically 20 to 30% too narrow, by our tests."], "values": {"sites": {"Rb": {"Vzz_1e21_V_per_m2": -2.0, "asymmetry": 0.72, "isotope": "87Rb", "quadrupole_coupling_size_MHz": 6.44, "highest_NQR_line_MHz": 3.49}, "Cd1": {"Vzz_1e21_V_per_m2": 7.13, "asymmetry": 0.17}, "Cd2": {"Vzz_1e21_V_per_m2": -6.97, "asymmetry": 0.27}, "C1": {"Vzz_1e21_V_per_m2": -3.36, "asymmetry": 0.11}, "C2": {"Vzz_1e21_V_per_m2": -3.4, "asymmetry": 0.14}, "C3": {"Vzz_1e21_V_per_m2": -3.4, "asymmetry": 0.13}, "N1": {"Vzz_1e21_V_per_m2": -3.77, "asymmetry": 0.23, "Vzz_axis": "towards a neighbouring C", "isotope": "14N", "quadrupole_coupling_size_MHz": 1.86, "highest_NQR_line_MHz": 1.51}, "N2": {"Vzz_1e21_V_per_m2": -3.82, "asymmetry": 0.3, "Vzz_axis": "towards a neighbouring C", "isotope": "14N", "quadrupole_coupling_size_MHz": 1.89, "highest_NQR_line_MHz": 1.56}, "N3": {"Vzz_1e21_V_per_m2": -3.63, "asymmetry": 0.14, "Vzz_axis": "towards a neighbouring C", "isotope": "14N", "quadrupole_coupling_size_MHz": 1.79, "highest_NQR_line_MHz": 1.41}, "S1": {"Vzz_1e21_V_per_m2": 21.1, "asymmetry": 0.2, "isotope": "33S", "quadrupole_coupling_size_MHz": 35.4, "highest_NQR_line_MHz": 17.8}, "S2": {"Vzz_1e21_V_per_m2": 20.8, "asymmetry": 0.27, "isotope": "33S", "quadrupole_coupling_size_MHz": 34.9, "highest_NQR_line_MHz": 17.7}, "S3": {"Vzz_1e21_V_per_m2": 21.1, "asymmetry": 0.3, "isotope": "33S", "quadrupole_coupling_size_MHz": 35.5, "highest_NQR_line_MHz": 18.0}}}, "structure": {"cell": {"a": 5.72, "b": 13.397, "c": 13.663, "beta": 111.79}, "sites": [["Rb", "4e", 0.0953, 0.2126, 0.2138], ["Cd", "2a", 0, 0, 0], ["Cd", "2d", 0.5, 0, 0.5], ["C", "4e", 0.0685, 0.5956, 0.0905], ["C", "4e", 0.356, 0.5536, 0.7437], ["C", "4e", 0.4914, 0.6278, 0.4918], ["N", "4e", 0.1058, 0.0567, 0.3999], ["N", "4e", 0.2651, 0.4973, 0.6742], ["N", "4e", 0.284, 0.5977, 0.46], ["S", "4e", 0.2233, 0.1729, 0.9666], ["S", "4e", 0.3063, 0.6541, 0.0785], ["S", "4e", 0.4823, 0.6313, 0.8413]], "relaxed_in": "r²SCAN", "starting_structure": "a measured one from the Crystallography Open Database"}, "ground_state": {"method": "r²SCAN", "program": "dft", "energy_above_hull_meV_per_atom": 202, "magnetic_order": "none"}, "notes_on_the_results": {"notes": ["By Löwdin's projections, N1's p orbital along the axis of Vzz holds 1.45 electrons, and the two across it 1.26 each on average; N2's p orbital along the axis of Vzz holds 1.46 electrons, and the two across it 1.25 each on average; N3's p orbital along the axis of Vzz holds 1.46 electrons, and the two across it 1.26 each on average. These counts move charge from anions to cations, so they compare only between sites with like neighbours, and to about 0.03 electron. In our tests such counts followed large changes of a gradient, but not always those of about 10%."]}, "run_times": {"this_property": ["r²SCAN single point with electric field gradients (44 atoms, 40 k-points): 18 s on 16 vCPUs (AMD EPYC).", "r²SCAN single point (44 atoms, 40 k-points): 30 s on 16 vCPUs (AMD EPYC).", "Together these used 13 vCPU-minutes."]}}